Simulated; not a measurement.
{"formula": "La8GeBi3Te4", "space_group": "R-3m", "property": "optical response and colour of a metal", "method": {"name": "r²SCAN+rVV10", "program": "dft", "known_error": "In our tests on 21 metals, its reflectance near 633 nm missed the measured one by 4 percentage points in the median, but by 19 to 28 in copper, TiN and AuAl₂, and in an earlier test by 38 in VN."}, "notes": ["The spectrum is that of independent particles, without local fields or spin–orbit coupling. The free electrons' damping isn't calculated, but taken as 0.1 eV. The transitions between bands are smeared by 0.1 eV, and their lifetimes, which would smooth peaks and dips, are left out.", "A reflectance is a flat surface's at normal incidence, and the colour is that of its mirror reflection in daylight. They and ε are means over polarisations. The film is free-standing and has that mean ε, and the sunlight is AM1.5G. The sphere is far smaller than the wavelength, and a value for a range is a mean over photon energy.", "r²SCAN+rVV10 misplaces the f levels of La, so the transitions from or to them are unreliable.", "The lowest plasmon is taken as the first energy at which ε₁ rises through zero with an ε₂ under 2, or under 5 if that zero is sharp. The strongest peak of energy loss can lie far higher."], "values": {"unscreened_plasma_energy_of_free_electrons_eV": 3.4, "polarisation_of_plasmon_and_onset": "none, as they are those of the mean ε", "lowest_plasmon_eV": 1.01, "interband_onset_eV": null, "width_of_clear_window_above_plasmon_eV": 0.18, "reflectance_percent": {"450 nm": 34, "550 nm": 33, "633 nm": 32, "650 nm": 31}, "permittivity_at_633_nm": {"ε1": 8.5, "ε2": 7.0}, "interband_ε2": {"0.5 eV": 2.0, "0.75 eV": 1.1, "1 eV": 0.7, "1.25 eV": 1.4, "1.5 eV": 5.0, "2 eV": 6.9, "3 eV": 9.0, "5 eV": 9.8}, "colour_CIELAB": {"L*": 64, "a*": -1, "b*": -2, "C*": 2}, "sunlight_absorbed_by_an_opaque_piece_percent": 65, "daylight_through_a_10_nm_film_percent": 46, "width_of_hyperbolic_range_eV": 0.0, "absorption_of_a_small_sphere_in_water_um2_per_um3": {"400 to 700 nm": 11, "700 to 1350 nm": 7.3}, "mean_interband_ε2_from_800_to_2500_nm": 1.8}, "structure": {"cell": {"a": 9.215, "c": 22.506}, "sites": [["La", "6c", 0, 0, 0.2509], ["La", "18h", 0.1598, 0.8402, 0.0792], ["Ge", "3a", 0, 0, 0], ["Bi", "9e", 0.5, 0, 0], ["Te", "3b", 0, 0, 0.5], ["Te", "9d", 0.5, 0, 0.5]], "relaxed_in": "r²SCAN+rVV10", "starting_structure": "a calculated one from the Alexandria database"}, "ground_state": {"method": "r²SCAN+rVV10", "program": "dft", "energy_above_hull_meV_per_atom": 12, "magnetic_order": "none"}, "notes_on_the_results": {"notes": ["With the transitions between bands, the lowest plasmon lies at 1.01 eV, where the mean ε₁ rises through zero and ε₂, with the free electrons' part, is 1.8. By axis, the lowest plasmons are: 1.00 eV across c and 1.04 eV along c.", "Up to 8 eV, the mean ε₂ of the transitions between bands has a local peak of 10 at 4.8 eV. It is already over 1 at 0.3 eV, the lowest energy that is looked at, so no onset is given. But it falls under 1 higher up. Counting only energies below 5 eV, it stays there longest from 0.82 eV, and that stretch ends at 1.19 eV. It stays under 1 from the plasmon up to 1.19 eV, which is a clear window of 0.18 eV.", "Between 0.5 and 5 eV, a small sphere of it in water absorbs with its most prominent peak at 0.91 eV, where its cross-section for each volume is 40 μm² per μm³ and ε is −4.0 + 2.3i for the polarisation that absorbs most. The sphere's plasmon needs ε₁ near −3.5 and a small ε₂.", "From 5.16 eV to 5.58 eV, ε₁ is negative for one polarisation and positive for another. But to count as hyperbolic it has to be larger in size than ε₂ in both, and no such range is 0.05 eV wide. Within that stretch it comes nearest at 5.40 eV, where ε is 0.50 + 8.4i across c and −0.59 + 8.4i along c."]}, "run_times": {"this_property": ["r²SCAN+rVV10 single point with independent-particle optics (16 atoms, 5×5×5 k-mesh, 349 bands, k·p interpolation between the k-points): 88 s on 16 vCPUs (AMD EPYC)."]}}